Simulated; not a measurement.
{"formula": "La2Mn3IrSi4", "space_group": "P-4m2", "property": "electric field gradients and quadrupole couplings", "method": {"name": "r²SCAN", "program": "dft", "known_error": "These runs use the DFT code's usual PAW data, as the ground state did."}, "notes": ["The gradients are for atoms at rest. Vzz is the tensor's principal value of largest size. A coupling is the size of eQVzz/h, for the isotope's tabulated quadrupole moment Q (Stone, IAEA, INDC(NDS)-0833, 2021). A site's number counts its element's sites in the structure's order.", "Spin–orbit coupling is left out, which can move the gradients at and beside Ir. In our tests it moved some heavy elements' by next to nothing, and Bi's in Bi₂Se₃ by over half.", "The gradients are those of the magnetic state, whose order, uneven filling of the orbitals or slight distortion can give a site a gradient or an asymmetry that the structure's symmetry forbids. Where it makes a site's atoms differ, the largest is given. An NQR line leaves out the hyperfine field of that order, which would split it.", "The remaining notes are on the crystal's structure and ground state.", "r²SCAN can give a metal moments that are too large, or that the real one lacks, and can choose the wrong order."], "caution": "Some of these results are doubtful; see the notes after them.", "structure": {"cell": {"a": 4.171, "c": 10.461}, "sites": [["La", "2g", 0, 0.5, 0.2539], ["Mn", "1a", 0, 0, 0], ["Mn", "1b", 0.5, 0.5, 0], ["Mn", "1c", 0.5, 0.5, 0.5], ["Ir", "1d", 0, 0, 0.5], ["Si", "2g", 0, 0.5, 0.6228], ["Si", "2g", 0, 0.5, 0.8647]], "relaxed_in": "r²SCAN", "starting_structure": "a calculated one, made by putting other elements into a structure from the Materials Project or the Crystallography Open Database and relaxing it with the learned potential PET-OMat"}, "values": {"sites": {"La": {"Vzz_1e21_V_per_m2": -2.56, "asymmetry": 0.85, "isotope": "139La", "quadrupole_coupling_size_MHz": 12.7, "highest_NQR_line_MHz": 2.52}, "Mn1": {"Vzz_1e21_V_per_m2": 0.23, "asymmetry": 0.0, "isotope": "55Mn", "quadrupole_coupling_size_MHz": 1.8, "highest_NQR_line_MHz": 0.541}, "Mn2": {"Vzz_1e21_V_per_m2": -0.26, "asymmetry": 0.0, "isotope": "55Mn", "quadrupole_coupling_size_MHz": 2.07, "highest_NQR_line_MHz": 0.621}, "Mn3": {"Vzz_1e21_V_per_m2": 0.86, "asymmetry": 0.0, "isotope": "55Mn", "quadrupole_coupling_size_MHz": 6.89, "highest_NQR_line_MHz": 2.07}, "Ir": {"Vzz_1e21_V_per_m2": -3.97, "asymmetry": 0.0, "Vzz_axis": "along c", "isotope": "191Ir", "quadrupole_coupling_size_MHz": 78.3, "highest_NQR_line_MHz": 39.1}, "Si1": {"Vzz_1e21_V_per_m2": 3.0, "asymmetry": 0.03}, "Si2": {"Vzz_1e21_V_per_m2": 2.91, "asymmetry": 0.17}}}, "ground_state": {"method": "r²SCAN", "program": "dft", "energy_above_hull_meV_per_atom": 8, "magnetic_order": "ferrimagnetic"}, "notes_on_the_results": {"notes": ["By Löwdin's projections in the DFT code, Ir's d orbitals hold 8.09 electrons, and dxy + dx²−y² − (dxz + dyz)/2 − dz² is −0.07, with z along the axis of Vzz. These counts move charge from anions to cations, so they compare only between sites with like neighbours, and to about 0.03 electron. A positive imbalance makes Vzz more positive, but uneven p orbitals, which aren't counted, often outweigh it.", "The gradient at Ir is less sure than the known error says.", "At La, Mn1, Mn2, Mn3, Si1 and Si2, a coarser mesh of k-points may change the gradient by up to a quarter, or by 0.04 × 10²¹ V/m² where it is small.", "Where the asymmetry is near 1, Vzz's sign and axis say little."]}, "run_times": {"this_property": ["r²SCAN single point with electric field gradients (10 atoms, 2,250 k-points, spin-polarised): 2.8 min on 16 vCPUs (Intel Xeon).", "r²SCAN single point with electric field gradients on a coarser k-mesh as a check (10 atoms, 968 k-points, spin-polarised): 1.8 min on 4 vCPUs (Intel Xeon).", "r²SCAN single point (10 atoms, 486 k-points, spin-polarised): 44 s on 16 vCPUs (AMD EPYC).", "Together these used 64 vCPU-minutes."]}}